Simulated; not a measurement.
{"formula": "BaSrPd4Si2", "space_group": "P-6m2", "property": "electric field gradients and quadrupole couplings", "method": {"name": "r²SCAN", "program": "our DFT code", "known_error": "In our tests on 74 crystals, 83 quadrupole couplings of various elements lay typically 10% from the measured ones, and within 25% four times in five, though small ones can be far off."}, "notes": ["The gradients are for atoms at rest. Vzz is the tensor's principal value of largest size. A coupling is the size of eQVzz/h, for the isotope's tabulated quadrupole moment Q (Stone, IAEA, INDC(NDS)-0833, 2021). A site's number counts its element's sites in the structure's order."], "caution": "Some of these results are doubtful; see the notes after them.", "values": {"sites": {"Ba": {"Vzz_1e21_V_per_m2": -19.6, "asymmetry": 0.0, "Vzz_axis": "along c (towards a neighbouring Pd)", "isotope": "137Ba", "quadrupole_coupling_size_MHz": 112, "highest_NQR_line_MHz": 56.0}, "Sr": {"Vzz_1e21_V_per_m2": -7.31, "asymmetry": 0.0, "isotope": "87Sr", "quadrupole_coupling_size_MHz": 53.9, "highest_NQR_line_MHz": 8.99}, "Pd1": {"Vzz_1e21_V_per_m2": 8.66, "asymmetry": 0.0, "isotope": "105Pd", "quadrupole_coupling_size_MHz": 138, "highest_NQR_line_MHz": 41.5}, "Pd2": {"Vzz_1e21_V_per_m2": 9.96, "asymmetry": 0.0, "isotope": "105Pd", "quadrupole_coupling_size_MHz": 159, "highest_NQR_line_MHz": 47.7}, "Si": {"Vzz_1e21_V_per_m2": 3.31, "asymmetry": 0.0}}}, "structure": {"cell": {"a": 4.28, "c": 11.028}, "sites": [["Ba", "1a", 0, 0, 0], ["Sr", "1d", "1/3", "2/3", 0.5], ["Pd", "2g", 0, 0, 0.3052], ["Pd", "2h", "1/3", "2/3", 0.211], ["Si", "2i", "2/3", "1/3", 0.2586]], "relaxed_in": "r²SCAN", "starting_structure": "a calculated one from the Open Quantum Materials Database"}, "ground_state": {"method": "r²SCAN", "program": "our DFT code", "energy_above_hull_meV_per_atom": 66, "magnetic_order": "none"}, "notes_on_the_results": {"notes": ["The gradient at Pd1 and Pd2 is what is left of large parts that cancel. In our repeats of gradients over 0.3 × 10²¹ V/m² that passed our other checks, our DFT code's and VASP's sizes differed by over a quarter at 3 of 36 sites of Pd and 12 of 55 of Pt.", "At Sr, Pd1, Pd2 and Si, a coarser mesh of k-points may change the gradient by up to a quarter, or by 0.04 × 10²¹ V/m² where it is small."]}, "run_times": {"this_property": ["Our DFT code, r²SCAN single point with electric field gradients (8 atoms, 2,888 k-points): 18 s on 16 vCPUs (AMD EPYC).", "Our DFT code, r²SCAN single point with electric field gradients (8 atoms, 1,350 k-points): 35 s on 4 vCPUs (AMD EPYC).", "Together these used 7.1 vCPU-minutes."]}}